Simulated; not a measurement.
{"formula": "Li2CeMnS4", "space_group": "Imma", "property": "band gap", "method": {"name": "HSE06, without phonons or spin–orbit coupling", "program": "dft", "known_error": "In our tests on eight chalcogenides of divalent manganese, HSE06 missed the measured gap by 0.3 eV on average, and was about 1 eV too narrow in the one oxide."}, "notes": ["Whether the gap is direct is judged in the zone of the magnetic cell, which is twice as large as the crystal's primitive cell and folds its bands.", "HSE06 can hold up moments and open a false gap in a compound that is really a metal, as many with one d electron or a mixed valence are.", "The remaining notes are on the crystal's structure and ground state.", "r²SCAN leaves the 4f electron of trivalent Ce at the Fermi level, which can make an insulator a metal. A partly filled 4f shell has several states in r²SCAN, and a calculation can end in one that is up to 0.1 eV per atom above the lowest.", "r²SCAN can choose the wrong magnetic order, or give one to a crystal that really has none."], "caution": "The crystal's structure or ground state is in some doubt; see the notes after the results.", "structure": {"cell": {"a": 7.46, "b": 7.864, "c": 10.53}, "sites": [["Li", "4a", 0, 0, 0], ["Li", "4c", 0.25, 0.25, 0.25], ["Ce", "4b", 0, 0, 0.5], ["Mn", "4d", 0.25, 0.25, 0.75], ["S", "8h", 0, 0.0182, 0.7533], ["S", "8i", 0.2459, 0.25, 0.0006]], "relaxed_in": "r²SCAN", "starting_structure": "a calculated one from the Alexandria database"}, "values": {"band_gap_eV": 1.27, "gap_type": "direct", "least_direct_gap_eV": 1.27}, "ground_state": {"method": "r²SCAN", "program": "dft", "energy_above_hull_meV_per_atom": 37, "band_gap_eV": 0.28, "magnetic_order": "antiferromagnetic"}, "notes_on_the_results": {"notes": ["The remaining notes are on the crystal's structure and ground state.", "Calculated moments can open a gap as narrow as this crystal's in one that is really a metal, as r²SCAN's do in TaSe₂, though a real gap may also be wider.", "Its Ce comes out tetravalent, with no moment, which is doubtful in a compound without N, O, F or Cl: in our tests Ce was trivalent in all 30 such compounds that had a gap and a measured structure, though most of their formulas ask for that. So the real crystal, if it exists, may have moments on Ce, and then a narrower gap or none, whatever the method's usual error."]}, "run_times": {"this_property": ["HSE06 single point with band energies (32 atoms, 18 k-points, bands at 6 k-points, spin-polarised): 9.6 min on 32 vCPUs (Intel Xeon)."]}}